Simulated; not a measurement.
{"formula": "W3Mo", "space_group": "Immm", "property": "electron–phonon coupling and superconductivity", "method": {"name": "Harmonic phonons and their coupling to the electrons by linear response in r²SCAN, without spin–orbit coupling, and then the isotropic Eliashberg equations, with an assumed μ* of 0.13, the conventional value (arXiv:cond-mat/9604124), which we take at the phonons' root mean square energy", "program": "dft", "known_error": "In our tests on 39 superconductors it gave 0.3 to 5.5 times the measured transition temperature, and typically 1.3 times, on 20 its λ was typically 1.5 times the value inferred from experiment, and a few metals that hardly superconduct, or don't, got transitions of up to 12 K."}, "notes": ["The mesh of phonons stands for a supercell 13 Å wide. The electrons' smearing of 0.4 eV, with which the phonons were calculated, can hide a weak charge-density wave. For the sums over the Fermi surface, the phonons and their coupling were interpolated onto a much denser mesh.", "With an eighth of the points on the mesh for the Fermi surface, λ comes out within 1%. The full mesh's density of states is within 3% of the converged one. The phonons' own mesh wasn't refined. At q = (0, 0.5, 0.5) and q = (0.5, 0, 0.5) in the reciprocal axes of the cell that is given, where a distortion would double the primitive cell, the phonons are merely interpolated, so an instability there could be missed.", "Spin–orbit coupling is left out, which may matter with W.", "A transition temperature of zero means that none was found down to 0.1 K."], "structure": {"cell": {"a": 3.164, "b": 4.476, "c": 8.95}, "sites": [["W", "2a", 0, 0, 0], ["W", "4j", 0.5, 0, 0.2501], ["Mo", "2c", 0.5, 0.5, 0]], "relaxed_in": "r²SCAN", "starting_structure": "a calculated one from the Alexandria database"}, "values": {"electron_phonon_coupling_lambda": 0.29, "lambda_by_the_element_that_moves": {"W": 0.22, "Mo": 0.07}, "three_lowest_branches_share_of_lambda_percent": 25, "most_strongly_coupled_share_of_the_zone_that_gives_half_of_lambda_percent": 36, "superconducting_temperature_K": 0.0, "superconducting_temperature_at_other_mu_star_K": {"0.10": 0, "0.16": 0}, "superconducting_temperature_anisotropic_K": 0.0, "sommerfeld_coefficient_with_phonon_enhancement_mJ_per_K2_per_mol_of_formula_units": 5.0, "states_of_both_spins_at_fermi_level_per_eV_per_atom": 0.42, "plasma_energy_eV": 7.5, "root_mean_square_fermi_speed_1e6_m_per_s": 0.91, "coupling_weighted_logarithmic_mean_phonon_energy_meV": 20, "coupling_weighted_root_mean_square_phonon_energy_meV": 22, "lambda_times_mean_square_phonon_energy_meV2": 140, "phonon_energy_below_which_half_of_lambda_lies_meV": 21, "highest_phonon_energy_meV": 33}, "ground_state": {"method": "r²SCAN", "program": "dft", "energy_above_hull_meV_per_atom": 2, "magnetic_order": "none"}, "run_times": {"this_property": ["r²SCAN single point (4 atoms, 135 k-points): 3 s on 4 vCPUs (AMD EPYC).", "r²SCAN relaxation (4 atoms, 648 k-points, 4 steps): 7 s on 4 vCPUs (AMD EPYC).", "r²SCAN relaxation (4 atoms, 3,456 k-points, 6 steps): 13 s on 16 vCPUs (AMD EPYC).", "r²SCAN DFPT electron–phonon coupling with its ground state, Boltzmann resistivity and Eliashberg equations (4 atoms, 864 k-points, 32-point q-mesh, 16,384-point fine k- and q-mesh): 22 min on 60 vCPUs (Intel Xeon).", "Together these used 22 vCPU-hours."]}}